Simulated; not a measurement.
{"formula": "MnInZrTe3", "space_group": "Cmcm", "property": "electric field gradients and quadrupole couplings", "method": {"name": "r²SCAN+rVV10", "program": "dft", "known_error": "In our tests on 74 crystals, none a known magnet or with a U, 83 quadrupole couplings lay typically 10% from the measured ones, but small ones can be far off, and in four salts with nearly degenerate d orbitals Fe's Mössbauer splittings were mostly 1.6 to 3 times too large."}, "notes": ["The gradients are for atoms at rest. Vzz is the tensor's principal value of largest size. A coupling is the size of eQVzz/h, for the isotope's tabulated quadrupole moment Q (Stone, IAEA, INDC(NDS)-0833, 2021). A site's number counts its element's sites in the structure's order.", "Spin–orbit coupling is left out, which can move the gradients at and beside In and Te. In our tests it moved some heavy elements' by next to nothing, and Bi's in Bi₂Se₃ by over half.", "The gradients are those of the magnetic state, whose order, uneven filling of the orbitals or slight distortion can give a site a gradient or an asymmetry that the structure's symmetry forbids. Where it makes a site's atoms differ, the largest is given. An NQR line leaves out the hyperfine field of that order, which would split it.", "The remaining notes are on the crystal's structure and ground state.", "r²SCAN+rVV10 can give a metal moments that are too large, or that the real one lacks, and can choose the wrong order."], "caution": "Some of these results are doubtful; see the notes after them.", "structure": {"cell": {"a": 4.107, "b": 14.991, "c": 10.909}, "sites": [["Mn", "4c", 0, 0.4576, 0.25], ["In", "4c", 0, 0.7563, 0.25], ["Zr", "4a", 0, 0, 0], ["Te", "4c", 0, 0.0752, 0.25], ["Te", "8f", 0, 0.3619, 0.0446]], "relaxed_in": "r²SCAN+rVV10", "starting_structure": "a calculated one from the Open Quantum Materials Database"}, "values": {"sites": {"Mn": {"Vzz_1e21_V_per_m2": -2.72, "asymmetry": 0.47, "isotope": "55Mn", "quadrupole_coupling_size_MHz": 21.7, "highest_NQR_line_MHz": 6.26}, "In": {"Vzz_1e21_V_per_m2": 2.08, "asymmetry": 0.26, "Vzz_axis": "along c", "isotope": "115In", "quadrupole_coupling_size_MHz": 38.8, "highest_NQR_line_MHz": 6.43}, "Zr": {"Vzz_1e21_V_per_m2": -1.79, "asymmetry": 0.01, "isotope": "91Zr", "quadrupole_coupling_size_MHz": 7.6, "highest_NQR_line_MHz": 2.28}, "Te1": {"Vzz_1e21_V_per_m2": 5.73, "asymmetry": 0.16}, "Te2": {"Vzz_1e21_V_per_m2": 2.67, "asymmetry": 0.05}}}, "ground_state": {"method": "r²SCAN+rVV10", "program": "dft", "energy_above_hull_meV_per_atom": 58, "magnetic_order": "antiferromagnetic", "kind_of_order_is_decided_in_this_method": false}, "notes_on_the_results": {"notes": ["By Löwdin's projections, In's p orbital along the axis of Vzz holds 0.38 electrons, and the two across it 0.42 each on average. These counts move charge from anions to cations, so they compare only between sites with like neighbours, and to about 0.03 electron. In our tests an imbalance of under 0.2 electron followed the gradient poorly.", "At Mn, Zr, Te1 and Te2, a coarser mesh of k-points may change the gradient by up to a quarter, or by 0.04 × 10²¹ V/m² where it is small.", "The remaining notes are on the crystal's structure and ground state.", "The magnetic order is undecided, since the lowest states are too close to rank with confidence."]}, "run_times": {"this_property": ["r²SCAN+rVV10 single point with electric field gradients, 2 runs (24 atoms, spin-polarised): 1.7 min (144 k-points) and 3.1 min (264 k-points) on 16 vCPUs (AMD EPYC).", "r²SCAN+rVV10 single point (24 atoms, 144 k-points, spin-polarised): 2.7 min on 16 vCPUs (AMD EPYC).", "Together these used 2.0 vCPU-hours."]}}